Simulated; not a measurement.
{"material": "amorphous Si₆₅P₂₇Mg₈ oxide", "family": "silicate glasses and oxynitrides", "design": {"base": "Si", "second": "P", "second_percent": 27, "third": "Mg", "third_percent": 8, "fourth": null, "fourth_percent": 0, "nitrogen": 0}, "nominal_atomic_percent": {"Mg": 2.62, "O": 67.27, "P": 8.84, "Si": 21.28}, "method": "One cell of this glass, which learned potentials quenched from the melt and DFT then relaxed. One cell's values scatter about the glass's. Springs kept the hot anions from pairing. So fast a quench leaves more disorder than a real glass has, and the composition may really crystallise or unmix. VASP then calculated the cells in r²SCAN+rVV10 at one k-point, without spin. A cell counts as relaxed if no force is over 0.15 eV/Å. A learned potential proposes how the ions follow a strain or a field, and directions in which it slides are pinned. That can leave one cell's modulus a fifth too high. The moduli are Voigt's averages, an upper bound. Neighbours are counted within 1.32 times the cation's usual distance to its three nearest anions, and their means are over the cations. The mean bond length averages each kind of bond's median. The formation energy is from the elements' crystals and molecules, whose runs had their own cutoff and k-meshes, with no correction. The electrons' responses are plain r²SCAN's. The spectrum is of independent electrons on a finer mesh, with the empty bands raised by HSE06's shift. Tauc's line is fitted where α is 30,000 to 200,000 per cm, and no gap is given where it ends well below the cells' lowest transitions. The index is at 633 nm, from ε∞ in a finite field, with that spectrum's dispersion.", "check_against_measurements": {"summary": "Against measurements on dense films and bulk glasses of oxides and oxynitrides, this method's mean error, and its root-mean-square error in a change, were: density 1% low and 5% (45 cases); Young's modulus 18% low and 21% (29 cases); index 1% high and 3% (34 cases); dielectric constant κ 3% low and 37% (76 cases); Tauc gap 13% low and 23% (31 cases, and 1 with no value). Over amorphous materials of all sorts, they were 1% high and 2% for 50 bond lengths, and 1% high and 13% for 53 coordination numbers. No formation energy or thermal conductivity was compared.", "properties": {"density": {"bar": "met", "least_change_taken_as_resolved": "12%"}, "Young's modulus": {"bar": "missed, with an error in a change of 21% (23% among films), against a bar of 11% and 64% for predicting no change", "least_change_taken_as_resolved": "26%"}, "refractive index": {"bar": "missed, with an error in a change of 4.1% among films, against a bar of 3.5% and 19% for predicting no change", "least_change_taken_as_resolved": "7%"}, "dielectric constant κ": {"bar": "missed, with an error in a change of 37% (45% among films), against a bar of 15% and 90% for predicting no change", "least_change_taken_as_resolved": "57%"}, "Tauc gap": {"bar": "missed, with an error in a change of 23%, against a bar of 9% and 39% for predicting no change", "least_change_taken_as_resolved": "26%"}, "mean bond length": {"bar": "missed, with an error in a change of 2.7% among films, against a bar of 2% and 22% for predicting no change", "least_change_taken_as_resolved": "4%"}, "mean coordination number": {"bar": "missed, with an error in a change of 13% (15% among films), against a bar of 10% and 69% for predicting no change", "least_change_taken_as_resolved": "17%"}}}, "atoms_in_the_cell": {"Mg": 2, "O": 69, "P": 10, "Si": 21}, "density_g_per_cm3": 2.229, "youngs_modulus_gpa": 57.527, "mean_coordination": 4.061, "mean_bond_length_angstrom": 1.619, "formation_energy_ev_per_atom": -2.743, "static_dielectric_constant": 4.013, "refractive_index": 1.463, "tauc_gap_ev": 7.73, "bulk_modulus_gpa": 31.833, "shear_modulus_gpa": 23.994, "electronic_dielectric_constant": 2.118, "hse06_gap_between_levels_at_gamma_ev": 6.128, "failures": [], "structure_from_the_learned_potential": {"cubic_cell_side_angstrom": 11.587, "positions_angstrom": {"Mg": [[10.222, 10.769, 6.376], [2.992, 9.429, 4.488]], "O": [[6.897, 7.971, 2.795], [3.722, 10.851, 0.248], [0.156, 3.385, 2.393], [4.185, 11.5, 7.971], [2.261, 8.34, 5.822], [0.115, 6.611, 9.495], [5.981, 0.289, 1.222], [8.174, 10.317, 0.781], [2.321, 4.138, 8.351], [2.057, 1.448, 4.388], [7.037, 7.324, 0.192], [8.488, 11.506, 5.338], [0.504, 2.833, 7.16], [8.512, 9.801, 7.113], [3.97, 2.232, 9.054], [4.038, 8.078, 3.533], [10.685, 8.132, 11.108], [6.11, 10.544, 10.592], [10.83, 10.504, 0.169], [4.139, 10.506, 5.644], [4.142, 3.056, 4.312], [9.637, 2.715, 11.421], [5.365, 7.099, 9.128], [4.002, 8.971, 10.082], [2.372, 6.828, 2.128], [0.482, 7.629, 7.338], [7.731, 2.543, 1.517], [0.748, 2.473, 0.065], [7.873, 0.986, 11.169], [11.036, 9.642, 5.088], [9.532, 0.8, 1.459], [7.099, 5.351, 10.013], [1.969, 3.863, 5.568], [3.416, 4.136, 10.745], [6.327, 4.093, 3.208], [1.101, 8.84, 0.789], [6.878, 5.818, 7.388], [3.435, 1.907, 6.525], [2.172, 5.941, 6.622], [3.967, 5.521, 3.56], [9.697, 6.834, 7.909], [0.844, 9.729, 9.986], [11.239, 2.151, 9.4], [0.073, 7.91, 3.041], [7.212, 6.727, 5.091], [4.96, 4.579, 8.645], [5.32, 9.059, 0.926], [5.063, 9.279, 7.707], [2.558, 3.39, 1.538], [4.984, 7.132, 6.289], [0.256, 6.335, 0.783], [9.344, 6.14, 11.121], [7.083, 9.385, 5.022], [10.071, 10.017, 2.643], [3.981, 1.718, 0.154], [11.198, 4.626, 10.663], [1.719, 1.026, 8.406], [6.338, 11.119, 6.676], [11.026, 0.566, 7.476], [9.22, 8.016, 4.025], [5.659, 4.837, 5.523], [7.562, 4.997, 1.022], [3.81, 0.636, 2.597], [11.55, 5.175, 7.422], [1.368, 1.159, 1.934], [2.861, 7.732, 8.185], [5.25, 3.725, 0.967], [1.932, 10.532, 3.392], [4.872, 6.663, 1.638]], "P": [[1.125, 2.663, 1.585], [0.124, 9.28, 11.168], [3.779, 6.845, 2.759], [1.983, 7.412, 6.921], [0.292, 1.631, 8.054], [11.112, 6.547, 8.059], [7.698, 10.452, 6.04], [4.884, 10.585, 6.915], [8.721, 1.79, 0.608], [6.12, 6.231, 6.084]], "Si": [[7.011, 11.244, 0.142], [4.312, 8.217, 8.695], [10.956, 6.331, 10.972], [6.089, 5.703, 8.821], [4.752, 9.804, 11.197], [5.011, 4.369, 4.115], [0.881, 7.494, 1.711], [7.807, 5.973, 11.333], [7.648, 8.062, 4.229], [11.143, 3.083, 10.737], [9.687, 10.702, 1.288], [10.579, 8.927, 3.779], [3.786, 3.27, 0.454], [2.261, 0.441, 3.136], [3.648, 3.817, 9.171], [6.107, 7.766, 1.42], [6.687, 3.846, 1.665], [3.278, 1.276, 7.975], [4.354, 0.476, 1.108], [2.842, 2.585, 5.184], [1.388, 4.408, 7.017]]}}, "structure_relaxed_by_dft": {"cubic_cell_side_angstrom": 11.519, "positions_angstrom": {"Mg": [[10.149, 10.686, 6.304], [2.938, 9.278, 4.449]], "O": [[6.892, 7.866, 2.725], [3.65, 10.787, 0.352], [0.102, 3.424, 2.377], [4.197, 11.394, 7.934], [2.192, 7.846, 5.437], [0.124, 6.599, 9.345], [5.941, 0.29, 1.297], [8.113, 10.27, 0.732], [2.209, 3.933, 8.473], [2.036, 1.486, 4.475], [7.047, 7.323, 0.108], [8.439, 11.456, 5.233], [0.492, 2.777, 7.11], [8.431, 9.76, 7.011], [3.924, 2.113, 9.133], [4.05, 8.089, 3.363], [10.607, 8.066, 10.997], [6.0, 10.596, 10.522], [10.768, 10.429, 0.128], [4.04, 10.231, 5.728], [4.144, 3.068, 4.29], [9.623, 2.707, 11.372], [5.033, 6.931, 9.088], [3.915, 8.966, 10.026], [2.386, 6.77, 2.031], [0.479, 7.571, 7.161], [7.769, 2.574, 1.591], [0.794, 2.483, 0.1], [7.797, 1.052, 11.149], [11.0, 9.562, 5.041], [9.505, 0.785, 1.453], [6.937, 5.294, 9.96], [2.04, 3.921, 5.636], [3.48, 4.132, 10.764], [6.377, 4.165, 3.274], [1.099, 8.77, 0.72], [6.754, 5.89, 7.388], [3.508, 1.941, 6.552], [2.299, 5.867, 7.022], [3.983, 5.533, 3.494], [9.633, 6.828, 7.763], [0.821, 9.65, 9.856], [11.224, 2.067, 9.366], [0.092, 7.827, 2.974], [7.16, 6.695, 5.07], [4.884, 4.424, 8.53], [5.327, 9.033, 0.885], [5.229, 9.239, 7.791], [2.537, 3.43, 1.622], [4.947, 7.245, 6.208], [0.259, 6.262, 0.706], [9.284, 6.045, 10.896], [7.048, 9.34, 4.902], [10.004, 9.914, 2.597], [3.93, 1.715, 0.275], [11.178, 4.583, 10.488], [1.711, 0.933, 8.293], [6.27, 11.067, 6.519], [10.929, 0.53, 7.427], [9.194, 7.918, 3.992], [5.533, 4.895, 5.554], [7.538, 5.007, 1.004], [3.779, 0.618, 2.71], [11.465, 5.137, 7.313], [1.355, 1.209, 2.019], [2.81, 8.106, 7.877], [5.251, 3.686, 1.1], [1.864, 10.488, 3.471], [4.868, 6.614, 1.523]], "P": [[1.112, 2.697, 1.63], [0.114, 9.214, 11.049], [3.791, 6.822, 2.651], [1.99, 7.328, 6.795], [0.294, 1.569, 7.996], [11.042, 6.525, 7.918], [7.641, 10.405, 5.92], [4.887, 10.455, 6.909], [8.7, 1.806, 0.641], [6.039, 6.284, 6.061]], "Si": [[6.937, 11.226, 0.157], [4.234, 8.231, 8.629], [10.898, 6.275, 10.818], [5.917, 5.627, 8.772], [4.675, 9.797, 11.137], [5.004, 4.394, 4.112], [0.888, 7.417, 1.638], [7.757, 5.933, 11.205], [7.62, 7.987, 4.163], [11.125, 3.046, 10.667], [9.628, 10.623, 1.252], [10.545, 8.837, 3.735], [3.786, 3.272, 0.565], [2.217, 0.463, 3.226], [3.61, 3.705, 9.207], [6.105, 7.725, 1.342], [6.712, 3.867, 1.731], [3.285, 1.228, 7.962], [4.31, 0.467, 1.215], [2.879, 2.619, 5.221], [1.389, 4.342, 7.096]]}}, "run_times": ["melt and quench on the learned potential PET-MAD-S 1.6 (with VASP's single points, to correct its pressure), 6 runs (97 to 102 atoms): 6,211 to 7,775 s each on 4 vCPUs (AMD EPYC, Intel Xeon).", "r²SCAN+rVV10 relaxation in VASP, 6 runs (97 to 102 atoms): 186 to 697 s each on 16 vCPUs (AMD EPYC, Intel Xeon).", "r²SCAN response to a field in VASP, 4 runs (97 to 102 atoms): 1,165 to 2,266 s each on 16 vCPUs (AMD EPYC).", "r²SCAN response to a field in VASP (again, by damped steps, as the Born charges had missed their sum rule), 4 runs (97 to 102 atoms): 2,013 to 3,456 s each on 16 vCPUs (AMD EPYC).", "r²SCAN+rVV10 force constants in VASP, 4 runs (97 to 102 atoms): 545 to 1,335 s each on 16 vCPUs (AMD EPYC).", "r²SCAN+rVV10 elastic constants in VASP, 6 runs (97 to 102 atoms): 609 to 1,405 s each on 16 vCPUs (AMD EPYC, Intel Xeon).", "HSE06 levels in VASP, 4 runs (97 to 102 atoms): 115 to 172 s each on 16 vCPUs (AMD EPYC, Intel Xeon).", "r²SCAN optical spectrum in VASP, 4 runs (97 to 102 atoms): 496 to 571 s each on 16 vCPUs (AMD EPYC, Intel Xeon)."]}